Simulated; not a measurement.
{"formula": "Cs3SnPS7", "space_group": "P-1", "property": "refractive index and optical absorption", "method": {"name": "r²SCAN+rVV10 by independent particles, moved to HSE06's gap, without excitons, local fields, phonons or spin–orbit coupling", "program": "dft", "known_error": "In our tests on 54 crystals with direct gaps over 1.2 eV, it missed the refractive index measured below the gap by 3% on average, while Abbe numbers were about a quarter too high, and absorption near the edge was often only half the measured."}, "notes": ["Local fields, which are strong in a molecule or a molecular ion, would lower the index most along its bonds, and can halve the birefringence.", "The onsets share the error of HSE06's gap. In our tests on 150 semiconductors to which it gave 1 to 4 eV, HSE06 missed the measured gap by 0.3 eV on average, and was up to about 1 eV too narrow in ionic ones.", "Coordinates of k are in the reciprocal axes of the conventional cell.", "The remaining notes are on the crystal's structure and ground state.", "The gap in r²SCAN+rVV10 is typically 20 to 30% too narrow, by our tests."], "values": {"refractive_index_at_long_wavelengths": 2.07, "electronic_permittivity": 4.27, "refractive_index_at_589_nm": 2.15, "refractive_index_at_589_nm_by_polarisation": {"at 13° from a": 2.06, "at 41° from c": 2.12, "at 50° from c": 2.27}, "birefringence_at_long_wavelengths": 0.17, "birefringence_at_589_nm": 0.208, "abbe_number": 16, "onset_of_direct_absorption_at_1_per_μm_eV": 3.4, "onset_above_band_gap_eV": 0.25, "onset_of_direct_absorption_at_10_per_μm_eV": 3.6, "direct_absorption_at_589_nm_per_μm": 0, "efficiency_of_an_ideal_solar_cell_0.5_μm_thick_by_direct_absorption_percent": 1.7}, "structure": {"cell": {"a": 7.223, "b": 9.333, "c": 11.959, "alpha": 79.04, "beta": 87.58, "gamma": 69.88}, "sites": [["Cs", "2i", 0.0527, 0.462, 0.3012], ["Cs", "2i", 0.3341, 0.8841, 0.0983], ["Cs", "2i", 0.3647, 0.8106, 0.4739], ["Sn", "2i", 0.4136, 0.5911, 0.8622], ["P", "2i", 0.2149, 0.0563, 0.7216], ["S", "2i", 0.0279, 0.9207, 0.7128], ["S", "2i", 0.072, 0.776, 0.8689], ["S", "2i", 0.1453, 0.1897, 0.565], ["S", "2i", 0.1422, 0.1664, 0.8526], ["S", "2i", 0.3146, 0.4149, 0.0229], ["S", "2i", 0.4763, 0.4825, 0.6987], ["S", "2i", 0.49, 0.8941, 0.7403]], "relaxed_in": "r²SCAN+rVV10", "starting_structure": "a guess, made by putting other elements into another crystal's structure, and relaxing or resizing it with learned potentials"}, "ground_state": {"method": "r²SCAN+rVV10", "program": "dft", "energy_above_hull_meV_per_atom": 0, "magnetic_order": "none"}, "notes_on_the_results": {"notes": ["Every transition is moved up by 0.73 eV, which makes the least direct gap 3.25 eV, as in HSE06. The band gap in HSE06 is 3.16 eV, and without phonons nothing is absorbed between the two.", "The transition across r²SCAN+rVV10's least direct gap, at the zone-boundary point k = (0.5, 0, −0.5), is forbidden or nearly so: its Kane energy 2|p|²/m is under 0.01 eV. The first transition at that point whose mean Kane energy is 1 eV or more lies 0.78 eV higher.", "Some polarisation reaches 1 per μm at 3.38 eV, and at 3.52 eV all of them do, a spread of 0.14 eV. The first polarisation lies at 44° from b and the last at 34° from a, 84° apart.", "Up to 10 eV, the mean ε₂, smoothed by 0.1 eV, has peaks of 2.0 at 3.8 eV, 5.3 at 6.0 eV, 5.2 at 7.1 eV and 5.6 at 8.1 eV.", "Sunlight (AM1.5G) offers 1.2 mA/cm² above the band gap of 3.16 eV, of which a film 500 nm thick on a mirror, with no reflection at its front, absorbs 0.7 by direct transitions. With only the radiative loss of a perfect absorber with that gap, a film's efficiency would be 1.7%."]}, "run_times": {"this_property": ["HSE06 single point with band energies (24 atoms, 12 k-points, bands at 6 k-points): 20 s on 32 vCPUs (Intel Xeon).", "r²SCAN+rVV10 single point with independent-particle optics (24 atoms, 24 k-points, 12-point k-mesh for the optics, 217 bands, k·p interpolation between the k-points): 36 s on 16 vCPUs (AMD EPYC).", "r²SCAN+rVV10 single point with independent-particle optics (24 atoms, 24 k-points, 1 k-point for the optics, 54 empty bands): 18 s on 16 vCPUs (AMD EPYC).", "Together these used 25 vCPU-minutes."]}}